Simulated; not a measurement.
{"formula": "Pd8Sn2As", "space_group": "P4/mmm", "property": "relaxed structure and formation energy", "method": {"name": "r²SCAN", "program": "dft", "known_error": "On alloys and other crystals with few anions or none in our tests, it missed measured formation enthalpies by 0.05 eV per atom and volumes by 1.5% on average. Its competing phases and elements may have used any of our builds. Put on one zero, their energies agreed within 0.13 meV per atom in nine of ten, but about one magnetic run in fifty ended in another state."}, "notes": ["A learned potential took the relaxation's first steps, and DFT finished it. No distortion of lower symmetry was looked for, except any that an order of spins or orbitals brings, so the crystal may be unstable against one.", "The values with spin–orbit coupling rest on a further run, with no atom moved. All the others leave it out.", "The hull is built from a list of measured and predicted phases of these elements, in the same method. Most of those were relaxed by a learned potential and then loosely by DFT, which in a few left the potential's cell as it was.", "In our tests the cohesive energies of 22 transition metals missed by 0.4 eV per atom on average, and a compound carries its elements' errors in proportion.", "The states at the Fermi level are averaged over about 0.1 eV.", "A label such as Pd1 counts that element's sites, in the structure's order.", "Our list of phases has no other structure of this formula, so none was compared.", "r²SCAN puts grey tin, the reference for Sn, about 0.1 eV per atom too far below white tin, the metal (against the real difference in Mehl et al., arXiv:2010.07168). So a metal's formation energy can be about 0.1 eV too high for each Sn atom, as our fit to measured intermetallics also finds, with a wide scatter. That changes its energy above the hull only where elemental Sn is a competing phase."], "structure": {"cell": {"a": 4.021, "c": 10.98}, "sites": [["Pd", "2e", 0, 0.5, 0.5], ["Pd", "2g", 0, 0, 0.3192], ["Pd", "4i", 0, 0.5, 0.1364], ["Sn", "2h", 0.5, 0.5, 0.3196], ["As", "1a", 0, 0, 0]], "relaxed_in": "r²SCAN", "before_relaxation": {"source": "a calculated one, made by putting other elements into a structure from the Materials Project or the Crystallography Open Database and relaxing it with the learned potential PET-OMat", "space_group": "P4/mmm", "cell": {"a": 4.05, "c": 11.119}, "sites": [["Pd", "2e", 0, 0.5, 0.5], ["Pd", "2g", 0, 0, 0.3203], ["Pd", "4i", 0, 0.5, 0.1359], ["Sn", "2h", 0.5, 0.5, 0.3188], ["As", "1a", 0, 0, 0]]}}, "values": {"formation_energy_eV_per_atom": -0.492, "energy_above_hull_meV_per_atom": 0, "cohesive_energy_eV_per_atom": 4.33, "band_gap_eV": 0.0, "states_at_fermi_level_per_eV_per_atom": 0.41, "unenhanced_sommerfeld_coefficient_mJ_per_K2_per_mol_of_atoms": 0.97, "density_g_per_cm3": 10.89, "volume_Å3_per_atom": 16.14, "magnetic_order": "none", "formation_energy_with_spin_orbit_eV_per_atom": -0.486, "band_gap_with_spin_orbit_eV": 0.0, "states_at_fermi_level_with_spin_orbit_per_eV_per_atom": 0.41, "dimensions_of_bonding": 3, "is_polar": false, "nearest_neighbours_Å": {"Pd–As": 2.51, "Pd–Sn": 2.82, "Pd–Pd": 2.83}, "neighbours": {"Pd1": "4 Sn at 2.82 Å and 8 Pd (4 at 2.83 and 4 at 2.84 Å) [cuboctahedron]", "Pd2": "8 Pd (4 at 2.83 and 4 at 2.84 Å) and 4 Sn at 2.84 Å [cuboctahedron]", "Pd3": "2 As at 2.51 Å (107° apart), 7 Pd (6 at 2.84 and 1 at 3.00 Å) and 2 Sn at 2.84 Å", "Sn": "12 Pd (4 at 2.82 and 8 at 2.84 Å) [cuboctahedron]", "As": "8 Pd at 2.51 Å [AsPd₈ cube]"}, "shortest_distances_of_other_pairs_Å": {"Sn–Sn": 3.96}, "lowest_mixture_of_other_formulas": [{"formula": "Pd5SnAs", "space_group": "P4/mmm", "share_of_atoms": 0.636, "formation_energy_eV_per_atom": -0.48, "structure_is_by_analogy": true}, {"formula": "Pd3Sn", "space_group": "Pm-3m", "share_of_atoms": 0.364, "formation_energy_eV_per_atom": -0.5, "structure_is_from": "the Materials Project"}], "energy_above_that_mixture_meV_per_atom": -5}, "notes_on_the_results": {"notes": ["The formation energy is relative to fcc Pd (ferromagnetic in r²SCAN, unlike the real metal; the moments lower that metal by about 10 meV per Pd atom), grey Sn and black As (not its usual form).", "No lower state came from starting with parallel spins."]}, "run_times": {"relaxation_and_ground_state": ["r²SCAN single point, 5 runs (11 atoms): from 9 s (196 k-points, light settings) to 19 s (486 k-points) on 4 vCPUs (AMD EPYC), summing to 73 s.", "r²SCAN relaxation (11 atoms, 256 k-points, 6 steps): 11 s on 16 vCPUs (AMD EPYC).", "r²SCAN single point with band energies (11 atoms, 256 k-points, bands at 126 k-points): 14 s on 16 vCPUs (AMD EPYC).", "r²SCAN single point with density of states (11 atoms, 147 k-points, 1,176-point k-mesh for the density of states): 11 s on 16 vCPUs (AMD EPYC).", "r²SCAN+SOC single point with density of states (11 atoms, 147 k-points, 1,176-point k-mesh for the density of states): 25 s on 16 vCPUs (AMD EPYC).", "Together these used 21 vCPU-minutes."]}}